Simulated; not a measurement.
{"material": "amorphous Al₂O₃ on InGaP₂", "family": "amorphous insulators on silicon, germanium and other cubic channels", "design": {"channel": "InGaP2", "host": "Al", "guest": null, "share": 0.5, "nitrogen": 0}, "what": "one periodic stack of amorphous Al₂O₃ and InGaP₂(001), with two interfaces", "formula": "Al62Ga24In24O105P40", "method": "A stack is periodic, with two abrupt interfaces on InGaP₂(001), and has no native oxide, interlayer, hydrogen or fixed charge. Both of the channel's faces end in Ga and In. The insulator has just enough extra anions to take the electrons of the faces' cut bonds. The channel is an unstrained, ordered cell of eight atoms, and not a random alloy. The insulator was melted and quenched between the faces by the learned potential PET-MAD, with every mass set to 25 u, under restraints that keep the channel whole, its back bonds free of anions, the anions apart and the film unpolarised. Then r²SCAN relaxed it for up to about eight steps at one k-point, with the channel's inner planes held, and lined up the two sides by the potentials at their atoms. The insulator's edges are medians over 6 cells of the glass alone, which PET-MAD quenched and r²SCAN relaxed. They are from PBE0 with 1/ε∞ of exact exchange, in one snapshot of PET-MAD's zero-point and 300 K vibrations. The channel's edges are HSE06's at r²SCAN's lattice, with the valence edge raised as spin–orbit coupling raises r²SCAN's. The code is our DFT code, but for the channel's lattice and spin–orbit shift and the glass's ε∞, which are VASP's.", "check_against_measurements": {"summary": "This method failed its check, against internal photoemission from one group on 12 channels and photoemission from seven groups on silicon. Between channels, a change in the insulator's conduction edge over the channel's valence edge was 0.68 eV off (root mean square), where 0.5 was allowed and predicting no change gives 0.70. A change of insulator was 0.69 eV off for electrons, against 0.64, and 0.87 for holes, against 0.92. Without silica, both were about twice as far off as predicting no change. Against internal photoemission, the conduction edges of insulators other than silica lay 0.5 eV too low on silicon, on average, and 0.5 eV too high on germanium. Barriers for holes were 0.7 eV too high on average, and Al₂O₃'s and HfO₂'s on silicon 0.9 to 2.3 eV too high. Nine of the alloy channels weren't compared, SiGe among them. The channel's gap, which the barrier for electrons subtracts, is unchecked, as are the density, the permittivity and the bonds.", "properties": {}}, "caveats": ["The potential feels no long-range field, and it sets where the ions near the interface end up, and so the interface's dipole. Melting eight pairs again in r²SCAN moved their mean barriers by up to 0.7 eV, and the standard errors leave that out.", "A stack has a gap if r²SCAN gives it over 0.3 eV at its one k-point. The others are averaged in, and the mean is unsound if they are the majority.", "By our own rule, a cell is partly crystallised if its cations' strongest Bragg peak is over half a perfect crystal's. Glassy ones have 0.15 to 0.4 of it, and some lie between.", "The hybrid's gaps of these glasses can miss those of real films by about 2 eV either way. Silica's is 9.9 eV against a measured 8.9 (Afanas'ev and Stesmans, 2000)."], "this_stack": {"electron_barrier_ev": 1.734, "hole_barrier_ev": 3.775, "r2scan_gap_at_one_k_point_ev": 1.61}, "mean_of_all_stacks": {"electron_barrier_ev": 2.255, "hole_barrier_ev": 3.254, "percent_with_a_gap": 100.0}, "partly_crystallised": false, "strongest_bragg_peak_of_the_cations": 0.155, "mean_atom_of_the_channel_faces": {"bonds_to_insulator_anions": 2.25, "bonds_to_insulator_cations": 0.5, "bonds_along_the_face": 0.0, "share_with_under_four_bonds": 0.0}, "largest_force_left_ev_angstrom": 0.033, "quench_ps": 13.8, "structure_from_learned_potential": {"lattice_angstrom": [[11.355, 0.0, 0.0], [0.0, 11.355, 0.0], [0.0, 0.0, 31.716]], "sites_fractional": [["Ga", 0.0119, 0.0193, 0.4467], ["In", 0.256, 0.2555, 0.4497], ["Ga", 0.0201, 0.5236, 0.4408], ["In", 0.2437, 0.7588, 0.4489], ["Ga", 0.4915, 0.0008, 0.4517], ["In", 0.7942, 0.2802, 0.4507], ["Ga", 0.5015, 0.4758, 0.4489], ["In", 0.7063, 0.7091, 0.4554], ["P", 0.1244, 0.3797, 0.4018], ["P", 0.3902, 0.1303, 0.4047], ["P", 0.117, 0.8826, 0.4023], ["P", 0.3922, 0.6258, 0.4087], ["P", 0.6261, 0.368, 0.4031], ["P", 0.8911, 0.1337, 0.4013], ["P", 0.6127, 0.8703, 0.4083], ["P", 0.8796, 0.6388, 0.4052], ["Ga", 0.0059, 0.2544, 0.3573], ["In", 0.2553, 0.0048, 0.3587], ["Ga", 0.9997, 0.7569, 0.3589], ["In", 0.2593, 0.5078, 0.3589], ["Ga", 0.505, 0.2514, 0.3585], ["In", 0.75, 0.9993, 0.3611], ["Ga", 0.5004, 0.75, 0.3603], ["In", 0.7532, 0.5034, 0.3587], ["P", 0.1144, 0.125, 0.3133], ["P", 0.3856, 0.375, 0.3133], ["P", 0.1144, 0.625, 0.3133], ["P", 0.3856, 0.875, 0.3133], ["P", 0.6144, 0.125, 0.3133], ["P", 0.8856, 0.375, 0.3133], ["P", 0.6144, 0.625, 0.3133], ["P", 0.8856, 0.875, 0.3133], ["Ga", 0.0, 0.0, 0.2685], ["In", 0.25, 0.25, 0.2685], ["Ga", 0.0, 0.5, 0.2685], ["In", 0.25, 0.75, 0.2685], ["Ga", 0.5, 0.0, 0.2685], ["In", 0.75, 0.25, 0.2685], ["Ga", 0.5, 0.5, 0.2685], ["In", 0.75, 0.75, 0.2685], ["P", 0.1144, 0.375, 0.2238], ["P", 0.3856, 0.125, 0.2238], ["P", 0.1144, 0.875, 0.2238], ["P", 0.3856, 0.625, 0.2238], ["P", 0.6144, 0.375, 0.2238], ["P", 0.8856, 0.125, 0.2238], ["P", 0.6144, 0.875, 0.2238], ["P", 0.8856, 0.625, 0.2238], ["Ga", 0.0, 0.25, 0.179], ["In", 0.25, 0.0, 0.179], ["Ga", 0.0, 0.75, 0.179], ["In", 0.25, 0.5, 0.179], ["Ga", 0.5, 0.25, 0.179], ["In", 0.75, 0.0, 0.179], ["Ga", 0.5, 0.75, 0.179], ["In", 0.75, 0.5, 0.179], ["P", 0.1144, 0.125, 0.1343], ["P", 0.3856, 0.375, 0.1343], ["P", 0.1144, 0.625, 0.1343], ["P", 0.3856, 0.875, 0.1343], ["P", 0.6144, 0.125, 0.1343], ["P", 0.8856, 0.375, 0.1343], ["P", 0.6144, 0.625, 0.1343], ["P", 0.8856, 0.875, 0.1343], ["Ga", 0.0002, 0.9995, 0.0908], ["In", 0.2522, 0.2525, 0.0883], ["Ga", 0.0046, 0.5053, 0.09], ["In", 0.2493, 0.7487, 0.0868], ["Ga", 0.4976, 0.0007, 0.0891], ["In", 0.7479, 0.2495, 0.0914], ["Ga", 0.4984, 0.5002, 0.089], ["In", 0.7484, 0.7511, 0.0889], ["P", 0.1181, 0.3858, 0.0437], ["P", 0.3893, 0.1256, 0.0429], ["P", 0.1153, 0.8855, 0.044], ["P", 0.3761, 0.6161, 0.0385], ["P", 0.6052, 0.3652, 0.0488], ["P", 0.8847, 0.1234, 0.0478], ["P", 0.6019, 0.8687, 0.0429], ["P", 0.9004, 0.6387, 0.0447], ["Ga", 0.9926, 0.26, 0.006], ["In", 0.2259, 0.0316, 0.9994], ["Ga", 0.0032, 0.7717, 0.9956], ["In", 0.2708, 0.4593, 0.9891], ["Ga", 0.5067, 0.2228, 0.9903], ["In", 0.7566, 0.9849, 0.0074], ["Ga", 0.4599, 0.7686, 0.9969], ["In", 0.7687, 0.4847, 0.0202], ["Al", 0.4011, 0.6934, 0.6495], ["O", 0.6191, 0.2117, 0.6999], ["Al", 0.6652, 0.4532, 0.5253], ["O", 0.3461, 0.3727, 0.7343], ["Al", 0.9138, 0.6729, 0.662], ["O", 0.3812, 0.6006, 0.6941], ["O", 0.716, 0.1555, 0.5726], ["Al", 0.7537, 0.5399, 0.599], ["Al", 0.9562, 0.5838, 0.837], ["O", 0.6184, 0.4625, 0.5802], ["O", 0.4648, 0.0332, 0.7266], ["O", 0.8411, 0.6909, 0.8354], ["Al", 0.8468, 0.4879, 0.7143], ["Al", 0.6306, 0.2374, 0.7564], ["O", 0.0536, 0.3089, 0.899], ["O", 0.2844, 0.788, 0.6384], ["O", 0.8044, 0.4915, 0.5478], ["Al", 0.6796, 0.7872, 0.6399], ["Al", 0.4864, 0.9157, 0.6088], ["Al", 0.933, 0.4306, 0.526], ["Al", 0.3908, 0.0661, 0.7782], ["O", 0.7158, 0.6298, 0.9038], ["O", 0.8454, 0.9861, 0.5679], ["Al", 0.4281, 0.7395, 0.9001], ["Al", 0.9253, 0.945, 0.7677], ["Al", 0.2253, 0.8565, 0.7385], ["O", 0.3888, 0.345, 0.5827], ["O", 0.5223, 0.8013, 0.647], ["Al", 0.764, 0.0981, 0.827], ["O", 0.1281, 0.6172, 0.4715], ["O", 0.2544, 0.4318, 0.9206], ["Al", 0.4974, 0.5229, 0.8456], ["Al", 0.3909, 0.9862, 0.9324], ["O", 0.6912, 0.6865, 0.5958], ["Al", 0.3985, 0.3657, 0.9143], ["O", 0.4523, 0.8984, 0.8905], ["Al", 0.1441, 0.8303, 0.6602], ["O", 0.6474, 0.2347, 0.9579], ["Al", 0.3056, 0.2663, 0.6242], ["Al", 0.1394, 0.437, 0.8823], ["O", 0.5218, 0.1911, 0.7912], ["Al", 0.9171, 0.2112, 0.7569], ["O", 0.989, 0.8013, 0.6508], ["O", 0.4932, 0.9543, 0.8007], ["O", 0.3053, 0.1888, 0.8006], ["O", 0.5054, 0.0813, 0.9459], ["O", 0.6337, 0.3914, 0.7434], ["O", 0.1286, 0.7901, 0.778], ["Al", 0.0458, 0.6869, 0.7453], ["O", 0.2897, 0.6901, 0.9055], ["Al", 0.2793, 0.4461, 0.7825], ["O", 0.8684, 0.35, 0.9847], ["Al", 0.5577, 0.9339, 0.8502], ["Al", 0.7001, 0.0172, 0.5992], ["Al", 0.1434, 0.7231, 0.9], ["O", 0.9364, 0.4246, 0.8349], ["Al", 0.6403, 0.1137, 0.921], ["Al", 0.6018, 0.5703, 0.9307], ["O", 0.8016, 0.9601, 0.8025], ["O", 0.5196, 0.7407, 0.5208], ["Al", 0.0911, 0.2028, 0.5218], ["O", 0.0321, 0.0882, 0.5527], ["Al", 0.5129, 0.8905, 0.7478], ["O", 0.4092, 0.3727, 0.4804], ["Al", 0.425, 0.2672, 0.8256], ["O", 0.2548, 0.3836, 0.6603], ["O", 0.1442, 0.4123, 0.7514], ["Al", 0.764, 0.7422, 0.7321], ["O", 0.6517, 0.8409, 0.7381], ["O", 0.4183, 0.42, 0.8156], ["Al", 0.1769, 0.6126, 0.5273], ["Al", 0.6376, 0.5295, 0.7701], ["O", 0.9906, 0.0459, 0.6399], ["O", 0.4204, 0.2517, 0.8793], ["O", 0.806, 0.1377, 0.4979], ["Al", 0.3317, 0.3826, 0.5295], ["O", 0.7706, 0.9161, 0.6365], ["O", 0.3738, 0.8907, 0.5722], ["O", 0.7586, 0.7826, 0.5137], ["O", 0.6626, 0.3135, 0.5049], ["O", 0.5551, 0.0722, 0.4977], ["O", 0.9633, 0.5893, 0.704], ["O", 0.1145, 0.1896, 0.977], ["O", 0.0256, 0.9782, 0.8091], ["Al", 0.1575, 0.8944, 0.8163], ["Al", 0.3885, 0.6551, 0.7467], ["O", 0.0111, 0.5762, 0.7849], ["Al", 0.7515, 0.3456, 0.9471], ["Al", 0.3777, 0.4477, 0.6869], ["O", 0.5051, 0.673, 0.8581], ["O", 0.6139, 0.9014, 0.5762], ["Al", 0.8156, 0.8432, 0.8404], ["O", 0.956, 0.9179, 0.4851], ["Al", 0.9218, 0.9076, 0.6148], ["Al", 0.0533, 0.0717, 0.6915], ["O", 0.7678, 0.7111, 0.6767], ["O", 0.4238, 0.5966, 0.61], ["O", 0.2628, 0.9665, 0.7814], ["Al", 0.9162, 0.2991, 0.8699], ["O", 0.9383, 0.0678, 0.7326], ["O", 0.1546, 0.9532, 0.6982], ["Al", 0.6604, 0.1631, 0.5182], ["O", 0.6237, 0.5481, 0.4833], ["O", 0.145, 0.6793, 0.5824], ["Al", 0.5032, 0.1153, 0.6792], ["O", 0.0738, 0.7275, 0.9489], ["O", 0.5023, 0.476, 0.9001], ["O", 0.6448, 0.0677, 0.8645], ["O", 0.3857, 0.192, 0.6619], ["O", 0.5092, 0.4137, 0.6586], ["Al", 0.0153, 0.413, 0.7826], ["O", 0.9081, 0.7997, 0.7469], ["O", 0.8868, 0.8756, 0.9779], ["O", 0.2531, 0.762, 0.5227], ["O", 0.4074, 0.3375, 0.9691], ["O", 0.5295, 0.6277, 0.7617], ["Al", 0.1256, 0.1555, 0.9207], ["O", 0.5105, 0.6924, 0.9474], ["O", 0.0746, 0.5846, 0.8753], ["O", 0.7867, 0.3149, 0.8967], ["O", 0.0285, 0.5435, 0.5399], ["O", 0.1359, 0.8518, 0.8678], ["O", 0.0065, 0.0531, 0.9208], ["Al", 0.3972, 0.8272, 0.5202], ["Al", 0.1057, 0.0649, 0.6003], ["Al", 0.8769, 0.1381, 0.5477], ["O", 0.1979, 0.1805, 0.6032], ["O", 0.1382, 0.9143, 0.6044], ["O", 0.1376, 0.1229, 0.8626], ["O", 0.9605, 0.2841, 0.5406], ["Al", 0.236, 0.8069, 0.5823], ["Al", 0.8796, 0.8737, 0.5274], ["O", 0.9012, 0.3651, 0.7429], ["Al", 0.6419, 0.7671, 0.5496], ["O", 0.8949, 0.9113, 0.8791], ["O", 0.1019, 0.1398, 0.4709], ["Al", 0.2002, 0.3253, 0.7098], ["O", 0.758, 0.4463, 0.6688], ["O", 0.258, 0.0659, 0.9347], ["O", 0.293, 0.5235, 0.5349], ["O", 0.2887, 0.5962, 0.7807], ["O", 0.1065, 0.2085, 0.7036], ["O", 0.3757, 0.9004, 0.4726], ["Al", 0.6776, 0.6648, 0.8538], ["O", 0.7538, 0.0271, 0.9421], ["O", 0.9004, 0.5864, 0.6164], ["O", 0.1914, 0.3804, 0.8316], ["O", 0.6461, 0.5266, 0.8255], ["O", 0.1538, 0.7353, 0.7062], ["Al", 0.9959, 0.6518, 0.5781], ["O", 0.6756, 0.4737, 0.9637], ["O", 0.7659, 0.5887, 0.7478], ["O", 0.22, 0.2827, 0.5164], ["O", 0.9131, 0.422, 0.4714], ["Al", 0.0045, 0.0291, 0.8631], ["Al", 0.4791, 0.4602, 0.6036], ["Al", 0.1632, 0.2227, 0.8216], ["O", 0.3802, 0.809, 0.7366], ["O", 0.766, 0.1893, 0.78], ["Al", 0.6338, 0.367, 0.6861], ["O", 0.892, 0.1473, 0.8527], ["O", 0.3674, 0.8861, 0.9746], ["O", 0.0307, 0.2459, 0.7928], ["Al", 0.8898, 0.9583, 0.9313], ["O", 0.9341, 0.7923, 0.5709], ["O", 0.5577, 0.0376, 0.6339], ["O", 0.6658, 0.8243, 0.8494]]}, "structure_after_r2scan": {"lattice_angstrom": [[11.355, 0.0, 0.0], [0.0, 11.355, 0.0], [0.0, 0.0, 31.716]], "sites_fractional": [["Ga", 0.0148, 0.0134, 0.4494], ["In", 0.2441, 0.2447, 0.4492], ["Ga", 0.0154, 0.5159, 0.4416], ["In", 0.2411, 0.7516, 0.448], ["Ga", 0.4884, 0.9937, 0.4506], ["In", 0.7926, 0.2743, 0.4502], ["Ga", 0.5026, 0.4701, 0.4484], ["In", 0.7046, 0.7015, 0.454], ["P", 0.1206, 0.3752, 0.4013], ["P", 0.3881, 0.1283, 0.4047], ["P", 0.116, 0.8788, 0.4024], ["P", 0.3929, 0.6227, 0.4086], ["P", 0.626, 0.3629, 0.4023], ["P", 0.8953, 0.1297, 0.4022], ["P", 0.613, 0.8659, 0.4078], ["P", 0.8787, 0.6347, 0.4052], ["Ga", 0.0034, 0.252, 0.357], ["In", 0.2538, 0.0025, 0.3589], ["Ga", 0.9984, 0.7547, 0.359], ["In", 0.2576, 0.5051, 0.3595], ["Ga", 0.5026, 0.2493, 0.3583], ["In", 0.7506, 0.9982, 0.3619], ["Ga", 0.4993, 0.7485, 0.3601], ["In", 0.7517, 0.5011, 0.3587], ["P", 0.1144, 0.125, 0.3133], ["P", 0.3856, 0.375, 0.3133], ["P", 0.1144, 0.625, 0.3133], ["P", 0.3856, 0.875, 0.3133], ["P", 0.6144, 0.125, 0.3133], ["P", 0.8856, 0.375, 0.3133], ["P", 0.6144, 0.625, 0.3133], ["P", 0.8856, 0.875, 0.3133], ["Ga", 0.0, 0.0, 0.2685], ["In", 0.25, 0.25, 0.2685], ["Ga", 0.0, 0.5, 0.2685], ["In", 0.25, 0.75, 0.2685], ["Ga", 0.5, 0.0, 0.2685], ["In", 0.75, 0.25, 0.2685], ["Ga", 0.5, 0.5, 0.2685], ["In", 0.75, 0.75, 0.2685], ["P", 0.1144, 0.375, 0.2238], ["P", 0.3856, 0.125, 0.2238], ["P", 0.1144, 0.875, 0.2238], ["P", 0.3856, 0.625, 0.2238], ["P", 0.6144, 0.375, 0.2238], ["P", 0.8856, 0.125, 0.2238], ["P", 0.6144, 0.875, 0.2238], ["P", 0.8856, 0.625, 0.2238], ["Ga", 0.0, 0.25, 0.179], ["In", 0.25, 0.0, 0.179], ["Ga", 0.0, 0.75, 0.179], ["In", 0.25, 0.5, 0.179], ["Ga", 0.5, 0.25, 0.179], ["In", 0.75, 0.0, 0.179], ["Ga", 0.5, 0.75, 0.179], ["In", 0.75, 0.5, 0.179], ["P", 0.1144, 0.125, 0.1343], ["P", 0.3856, 0.375, 0.1343], ["P", 0.1144, 0.625, 0.1343], ["P", 0.3856, 0.875, 0.1343], ["P", 0.6144, 0.125, 0.1343], ["P", 0.8856, 0.375, 0.1343], ["P", 0.6144, 0.625, 0.1343], ["P", 0.8856, 0.875, 0.1343], ["Ga", 1.0, 0.9986, 0.09], ["In", 0.251, 0.2518, 0.0876], ["Ga", 0.0033, 0.5044, 0.0895], ["In", 0.2477, 0.75, 0.0863], ["Ga", 0.4965, 0.0004, 0.0882], ["In", 0.7507, 0.2464, 0.0918], ["Ga", 0.4934, 0.5047, 0.0895], ["In", 0.7459, 0.7523, 0.0881], ["P", 0.1119, 0.3818, 0.0419], ["P", 0.389, 0.1274, 0.0411], ["P", 0.114, 0.8853, 0.0418], ["P", 0.3698, 0.6126, 0.0373], ["P", 0.6115, 0.3745, 0.0508], ["P", 0.8811, 0.1193, 0.046], ["P", 0.596, 0.8647, 0.0407], ["P", 0.8987, 0.6381, 0.0438], ["Ga", 0.9878, 0.2538, 0.0032], ["In", 0.2275, 0.0305, 0.9966], ["Ga", 0.9996, 0.7686, 0.994], ["In", 0.2579, 0.4614, 0.986], ["Ga", 0.5102, 0.2572, 0.9997], ["In", 0.7496, 0.9825, 0.005], ["Ga", 0.4524, 0.7616, 0.9936], ["In", 0.7722, 0.4855, 0.0146], ["Al", 0.3959, 0.6812, 0.6475], ["O", 0.5989, 0.2009, 0.6962], ["Al", 0.6655, 0.4427, 0.5249], ["O", 0.3319, 0.3593, 0.7295], ["Al", 0.9086, 0.6639, 0.6612], ["O", 0.3721, 0.587, 0.691], ["O", 0.7114, 0.1438, 0.5715], ["Al", 0.7492, 0.5221, 0.6009], ["Al", 0.9376, 0.5672, 0.8347], ["O", 0.6121, 0.4506, 0.5786], ["O", 0.4478, 0.0214, 0.7231], ["O", 0.8247, 0.6774, 0.8319], ["Al", 0.8343, 0.4763, 0.7114], ["Al", 0.6116, 0.2247, 0.7528], ["O", 0.0341, 0.2964, 0.8955], ["O", 0.2796, 0.776, 0.6371], ["O", 0.8035, 0.4731, 0.5496], ["Al", 0.6739, 0.7745, 0.6375], ["Al", 0.4819, 0.9026, 0.6076], ["Al", 0.9333, 0.4157, 0.5272], ["Al", 0.3754, 0.0536, 0.7757], ["O", 0.7007, 0.6136, 0.9001], ["O", 0.8358, 0.9724, 0.5657], ["Al", 0.4103, 0.7202, 0.8968], ["Al", 0.9143, 0.9307, 0.7655], ["Al", 0.2131, 0.8421, 0.7375], ["O", 0.3795, 0.3374, 0.5784], ["O", 0.5169, 0.7873, 0.6453], ["Al", 0.7473, 0.0832, 0.8233], ["O", 0.1232, 0.6126, 0.4707], ["O", 0.2383, 0.4139, 0.9181], ["Al", 0.4837, 0.5038, 0.8433], ["Al", 0.3779, 0.9693, 0.9269], ["O", 0.6865, 0.6704, 0.5946], ["Al", 0.3841, 0.3508, 0.9136], ["O", 0.4275, 0.8758, 0.8841], ["Al", 0.1389, 0.8174, 0.6587], ["O", 0.6291, 0.2222, 0.9599], ["Al", 0.2919, 0.2553, 0.617], ["Al", 0.1233, 0.4216, 0.88], ["O", 0.5026, 0.1806, 0.7876], ["Al", 0.8969, 0.1981, 0.7546], ["O", 0.9841, 0.7907, 0.6483], ["O", 0.4805, 0.9442, 0.7976], ["O", 0.2875, 0.1771, 0.797], ["O", 0.4976, 0.0542, 0.9346], ["O", 0.6216, 0.3787, 0.7395], ["O", 0.115, 0.7768, 0.7761], ["Al", 0.0375, 0.67, 0.744], ["O", 0.2746, 0.6629, 0.903], ["Al", 0.2624, 0.432, 0.7784], ["O", 0.8605, 0.3418, 0.9811], ["Al", 0.5409, 0.9217, 0.8482], ["Al", 0.6939, 0.0045, 0.5974], ["Al", 0.1294, 0.7035, 0.8982], ["O", 0.9134, 0.4081, 0.8316], ["Al", 0.6296, 0.1058, 0.9188], ["Al", 0.588, 0.5555, 0.9281], ["O", 0.789, 0.9458, 0.7994], ["O", 0.5146, 0.7317, 0.5182], ["Al", 0.1015, 0.1918, 0.5296], ["O", 0.0228, 0.0674, 0.5509], ["Al", 0.4995, 0.8793, 0.7453], ["O", 0.4081, 0.3666, 0.4776], ["Al", 0.4062, 0.2545, 0.8229], ["O", 0.2442, 0.3683, 0.6551], ["O", 0.1289, 0.3952, 0.7471], ["Al", 0.7518, 0.7304, 0.73], ["O", 0.6373, 0.8272, 0.735], ["O", 0.4, 0.4071, 0.8121], ["Al", 0.1736, 0.6066, 0.5262], ["Al", 0.6243, 0.5154, 0.7673], ["O", 0.9834, 0.0335, 0.6377], ["O", 0.3996, 0.2412, 0.8765], ["O", 0.8021, 0.1297, 0.4965], ["Al", 0.3281, 0.3825, 0.5254], ["O", 0.7651, 0.9034, 0.6348], ["O", 0.3705, 0.8816, 0.5706], ["O", 0.7541, 0.7685, 0.513], ["O", 0.6586, 0.3045, 0.5033], ["O", 0.552, 0.062, 0.4971], ["O", 0.9534, 0.5755, 0.7024], ["O", 0.1064, 0.182, 0.9731], ["O", 0.013, 0.9635, 0.8072], ["Al", 0.1445, 0.8793, 0.8152], ["Al", 0.3752, 0.6414, 0.7438], ["O", 0.9979, 0.5595, 0.7832], ["Al", 0.7367, 0.3287, 0.9467], ["Al", 0.3647, 0.4357, 0.6825], ["O", 0.4892, 0.6539, 0.855], ["O", 0.6099, 0.8843, 0.5757], ["Al", 0.7993, 0.83, 0.8382], ["O", 0.9451, 0.9046, 0.4819], ["Al", 0.9138, 0.8954, 0.6126], ["Al", 0.043, 0.0561, 0.69], ["O", 0.7613, 0.6995, 0.6748], ["O", 0.4169, 0.5852, 0.6078], ["O", 0.2495, 0.9521, 0.78], ["Al", 0.8952, 0.2853, 0.8681], ["O", 0.9273, 0.0556, 0.7304], ["O", 0.1446, 0.9388, 0.697], ["Al", 0.6568, 0.1546, 0.5173], ["O", 0.6274, 0.5393, 0.4827], ["O", 0.1412, 0.6713, 0.5807], ["Al", 0.4856, 0.1022, 0.675], ["O", 0.063, 0.7102, 0.9476], ["O", 0.4898, 0.4585, 0.8977], ["O", 0.6324, 0.0538, 0.8607], ["O", 0.3663, 0.1657, 0.6518], ["O", 0.4958, 0.3985, 0.6549], ["Al", 0.0021, 0.397, 0.7801], ["O", 0.8965, 0.7863, 0.7442], ["O", 0.8796, 0.8685, 0.9759], ["O", 0.2477, 0.7583, 0.5213], ["O", 0.3992, 0.3419, 0.9693], ["O", 0.515, 0.6121, 0.7594], ["Al", 0.1141, 0.1414, 0.9177], ["O", 0.4966, 0.6785, 0.944], ["O", 0.0555, 0.5671, 0.8733], ["O", 0.7646, 0.2867, 0.8961], ["O", 0.0279, 0.5314, 0.5394], ["O", 0.1248, 0.8303, 0.8657], ["O", 0.993, 0.0429, 0.9171], ["Al", 0.3935, 0.8204, 0.5184], ["Al", 0.0976, 0.0527, 0.5985], ["Al", 0.8736, 0.1256, 0.5458], ["O", 0.1827, 0.1779, 0.5886], ["O", 0.1395, 0.9067, 0.604], ["O", 0.1224, 0.1111, 0.8593], ["O", 0.9605, 0.2695, 0.5425], ["Al", 0.2333, 0.7982, 0.5808], ["Al", 0.8743, 0.8613, 0.5258], ["O", 0.8863, 0.351, 0.7391], ["Al", 0.6364, 0.7504, 0.5482], ["O", 0.8792, 0.9006, 0.8763], ["O", 0.11, 0.1252, 0.4761], ["Al", 0.1885, 0.3116, 0.7054], ["O", 0.7448, 0.4372, 0.6641], ["O", 0.2455, 0.0519, 0.9306], ["O", 0.2969, 0.5252, 0.5308], ["O", 0.269, 0.5818, 0.7748], ["O", 0.1038, 0.1917, 0.6957], ["O", 0.3718, 0.8933, 0.4707], ["Al", 0.6604, 0.6507, 0.8505], ["O", 0.7478, 0.0248, 0.9399], ["O", 0.8973, 0.5761, 0.6158], ["O", 0.1696, 0.3689, 0.8275], ["O", 0.6317, 0.5095, 0.8224], ["O", 0.1439, 0.7205, 0.7042], ["Al", 0.9921, 0.6401, 0.5773], ["O", 0.6642, 0.4608, 0.9616], ["O", 0.7513, 0.5758, 0.7444], ["O", 0.2087, 0.2928, 0.5131], ["O", 0.9111, 0.413, 0.4723], ["Al", 0.9866, 0.0211, 0.8598], ["Al", 0.4715, 0.4494, 0.6004], ["Al", 0.1457, 0.2098, 0.8181], ["O", 0.3679, 0.7957, 0.7343], ["O", 0.7469, 0.1743, 0.7758], ["Al", 0.621, 0.3549, 0.6824], ["O", 0.876, 0.1364, 0.8475], ["O", 0.3559, 0.8746, 0.9711], ["O", 0.0154, 0.2313, 0.7882], ["Al", 0.8781, 0.9479, 0.9287], ["O", 0.9324, 0.7816, 0.569], ["O", 0.5522, 0.0246, 0.632], ["O", 0.6489, 0.8104, 0.8462]]}, "definitions": "The barrier for holes is the channel's valence edge less the insulator's, and that for electrons is the insulator's conduction edge less the channel's. By our own rule, the glass's valence edge passes over one filled level for every 20 anions, which in oxides usually puts it 0.2 to 0.7 eV under the highest, and with nitrogen can put it further. Its conduction edge passes over up to as many empty levels that are spread over fewer than ten atoms.", "run_times": ["r²SCAN and HSE06 on the channel's crystal in our DFT code (8 atoms): 85 s on 16 vCPUs (Intel Xeon).", "melt, quench and vibrations of the glass with PET-MAD, 6 runs (125 atoms): 1,840 to 2,189 s each on 4 vCPUs (Intel Xeon).", "r²SCAN relaxation of the glass in our DFT code, 6 runs (125 atoms): 111 to 282 s each on 16 vCPUs (AMD EPYC, Intel Xeon).", "levels of the glass in our DFT code, once with HSE06 and twice with dielectric-dependent PBE0, 6 runs (125 atoms): 141 to 354 s each on 16 vCPUs (AMD EPYC, Intel Xeon).", "melt and quench of the insulator on the channel with PET-MAD, 10 runs (255 atoms): 770 to 1,916 s each on 16 vCPUs (AMD EPYC, Intel Xeon).", "r²SCAN relaxation of the stack in our DFT code, 10 runs (255 atoms): 123 to 372 s each on 16 vCPUs (AMD EPYC)."]}